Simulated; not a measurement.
{"title": "Cr dissolved in Nb₄N₃", "series": ["Cr in conducting nitrides, between the sites", "Cr in conducting nitrides, on a metal's site", "Guests in Nb₄N₃, between the sites", "Guests in Nb₄N₃, on the Nb site"], "method": "Plane-wave PAW DFT in our DFT code, in a neutral periodic cell of the ideal crystal, of fixed size, at 0 K, with no zero-point energy or spin–orbit coupling. The learned potential PET-OMat-S 1.0 proposed starting structures, and gives none of the values. r²SCAN relaxed them with quicker settings: a 2×2×2 k-mesh, a smearing of 0.2 eV, coarser grids, larger cores for a host's late metals, and plane waves that fade out around 390 eV. r²SCAN's energies are single points at those structures, on a 6×6×6 mesh (interpolated from a coarser one) with that cutoff at 510 eV and a search for lower electronic and magnetic states, and are extrapolated from a smearing of 0.1 eV to none. PBEsol, RPBE and optB86b-vdW gave single points on the coarse mesh, with spin only where r²SCAN has moments and with those structures stretched to each one's own lattice, and take r²SCAN's correction for the mesh.", "definitions": "A solution energy is that of putting one guest atom in the crystal, and is positive where that costs energy. The guest comes from body-centred cubic Cr, begun antiferromagnetic, whose atoms' moments, in μB, are 2.5 in r²SCAN, 0.0 in PBEsol, 1.4 in RPBE and 0.8 in optB86b-vdW. A removed host atom goes to a reservoir at either of two limits. Each is where the host meets that pure element (body-centred cubic Nb; N₂ gas) or, if that comes first, where the other element's vacancies cost nothing. Each method has its own limits, which are named as in r²SCAN. These are outer bounds, which ignore antisites, the host's other compounds and any that the guest would form. A relaxation volume is by how much the defect would swell the crystal at a fixed shape (which the bulk modulus also assumes), from the cell's pressure. The strain energy is roughly what that swelling would take off the solution energy, and hasn't been taken off. A route's highest saddle includes the making of any vacancy, and so is its activation energy in equilibrium, along its easiest direction. Routes and sites that aren't listed aren't compared, and may be lower.", "known_errors": "These solution energies haven't been checked against measurements. Interstitials' barriers in compounds haven't been checked against measurements. In compounds, activation energies were on average 51% off the measured ones, and 9 of 10 were too high. That misses our mark for the values. In tests, a final mesh 1.6 times as dense moved 9 solution energies by 0.03 eV on average (0.9% of their size, and 0.06 eV at most). Cells of twice the size moved 15 solution energies by 0.05 eV on average (1.4% of their size, and 0.19 eV at most). VASP in our DFT code's place moved 9 solution energies by 0.01 eV on average (0.3% of their size, and 0.03 eV at most).", "host": {"name": "Nb₄N₃", "structure": "Nb₄N₃ type, which is rock salt with ordered vacancies on a quarter of the nitrogen sites", "space_group": "I4/mmm (139)", "r²SCAN lattice constants, Å": [4.396, 4.396, 8.615], "r²SCAN bulk modulus, GPa": 299, "supercell": "112 sites, at least 12.31 Å from their images", "formation energy, eV per atom": {"r²SCAN": -1.13, "PBEsol": -1.17, "RPBE": -0.84, "optB86b-vdW": -1.16}, "r²SCAN mean Bader charges, e": {"Nb": 1.36, "N": -1.82}, "r²SCAN chemical potentials, in eV from the pure elements'": {"Nb-rich (where N vacancies cost nothing)": {"Nb": -0.1, "N": -2.51}, "N-rich (where Nb vacancies cost nothing)": {"Nb": -1.73, "N": -0.34}}}, "sites": {"on the Nb site": {"solution energy, eV": {"against pure Nb": {"r²SCAN": 1.2, "PBEsol": 1.62, "RPBE": 1.34, "optB86b-vdW": 1.51}, "Nb-rich (where N vacancies cost nothing)": {"r²SCAN": 1.1, "PBEsol": 1.6, "RPBE": 1.26, "optB86b-vdW": 1.5}, "N-rich (where Nb vacancies cost nothing)": {"r²SCAN": -0.53, "PBEsol": -0.44, "RPBE": -0.11, "optB86b-vdW": -0.51}}, "agreement": "r²SCAN, PBEsol, RPBE and optB86b-vdW put its value against pure Nb from 1.20 to 1.62 eV, a spread of 35% of r²SCAN's value.", "in r²SCAN": {"guest's nearest atoms' distances, Å": {"N": [2.11, 2.11, 2.11, 2.11, 2.11]}, "guest's Bader charge, e": 1.25, "guest's Bader volume, Å³": 9.6, "guest's moment, μB": 2.52, "relaxation volume, Å³": -2.8, "those distances in the perfect crystal, Å": {"N": [2.2, 2.2, 2.2, 2.2, 2.23]}, "guest's distance from the site, Å": 0.1, "largest move of a host atom, Å": 0.09, "strain energy of the fixed cell, eV": 0.01, "atoms around the guest (x y z from it, Å)": "N 0.00 -2.11 -0.02; N 2.11 0.00 -0.02; N 0.00 2.11 -0.02; N -2.11 0.00 -0.02; N 0.00 0.00 2.11; Nb 0.00 2.19 2.13; Nb 2.19 0.00 2.13; Nb -2.19 0.00 2.13; Nb 0.00 -2.19 2.13; Nb 0.00 2.21 -2.16; Nb 2.21 0.00 -2.16; Nb -2.21 0.00 -2.16; Nb 0.00 -2.21 -2.16; Nb 2.20 -2.20 0.05; Nb -2.20 -2.20 0.05; Nb 2.20 2.20 0.05; Nb -2.20 2.20 0.05", "each Wyckoff site's energy over the lowest, with the quicker settings, eV": [["4c", 0.03], ["4e", 0.0]]}}, "added, as an interstitial": {"solution energy, eV": {"r²SCAN": 5.37, "PBEsol": 4.89, "RPBE": 4.89, "optB86b-vdW": 4.83}, "agreement": "r²SCAN, PBEsol, RPBE and optB86b-vdW put it from 4.83 to 5.37 eV, a spread of 10% of r²SCAN's value.", "in r²SCAN": {"form": "The guest lies off the sites, 1.77 Å from the nearest.", "guest's nearest atoms' distances, Å": {"N": [2.17, 2.17, 2.17], "Nb": [2.23, 2.23, 2.26, 2.74, 2.78]}, "guest's Bader charge, e": 0.16, "guest's Bader volume, Å³": 10.5, "guest's moment, μB": 0.0, "relaxation volume, Å³": 12.4, "atoms around the guest (x y z from it, Å)": "N 1.44 0.64 -1.49; N -0.64 -1.44 -1.49; N 1.48 -1.49 0.55; Nb 1.94 0.80 0.73; Nb -0.80 -1.94 0.73; Nb -0.87 0.87 -1.90; Nb -0.59 0.59 2.61; Nb 1.56 -1.56 -1.69; Nb -0.59 2.76 0.54; Nb -2.76 0.59 0.54; N -0.66 -1.64 2.80; N 1.64 0.66 2.80; N 1.62 2.88 0.55; N -2.89 -1.62 0.55; N -0.63 2.92 -1.62; N -2.93 0.63 -1.62", "strain energy of the fixed cell, eV": 0.11}}}, "compared": {"Nb-rich (where N vacancies cost nothing)": {"lowest of these sites": {"r²SCAN": "Nb site", "PBEsol": "Nb site", "RPBE": "Nb site", "optB86b-vdW": "Nb site"}, "each route's highest saddle over the guest on its lowest site, eV": {"as an interstitial": {"r²SCAN": 6.72, "PBEsol": 5.98, "RPBE": 5.99, "optB86b-vdW": 5.89}, "by Nb vacancies": {"r²SCAN": 4.94, "PBEsol": 5.24, "RPBE": 4.42, "optB86b-vdW": 5.05}}, "lowest of these routes": {"r²SCAN": "by Nb vacancies", "PBEsol": "by Nb vacancies", "RPBE": "by Nb vacancies", "optB86b-vdW": "by Nb vacancies"}}, "N-rich (where Nb vacancies cost nothing)": {"lowest of these sites": {"r²SCAN": "Nb site", "PBEsol": "Nb site", "RPBE": "Nb site", "optB86b-vdW": "Nb site"}, "each route's highest saddle over the guest on its lowest site, or in a pair with a vacancy where that lies lower, eV": {"as an interstitial": {"r²SCAN": 8.47, "PBEsol": 8.02, "RPBE": 7.45, "optB86b-vdW": 7.95}, "by Nb vacancies": {"r²SCAN": 3.43, "PBEsol": 3.21, "RPBE": 3.13, "optB86b-vdW": 3.09}}, "such a pair's depth under the lowest site, with its vacancy paid for and with no clusters, eV": {"on Nb sites": {"r²SCAN": 0.12, "PBEsol": -0.08, "RPBE": 0.08, "optB86b-vdW": 0.05}}, "lowest of these routes": {"r²SCAN": "by Nb vacancies", "PBEsol": "by Nb vacancies", "RPBE": "by Nb vacancies", "optB86b-vdW": "by Nb vacancies"}}}, "run_times": ["r²SCAN relaxation of the perfect supercell, in our DFT code (112 atoms): 61 s on 16 vCPUs (AMD EPYC).", "r²SCAN single points at the full cutoff, on the fine mesh with a search for lower electronic states, and on the coarse mesh, in our DFT code (112 atoms): 877 s on 16 vCPUs (AMD EPYC).", "single points in PBEsol, RPBE, optB86b-vdW, in our DFT code (112 atoms): 143 s on 8 vCPUs (AMD EPYC).", "relaxations of a reference crystal or molecule in each functional, in our DFT code, 8 runs (1 to 7 atoms): 7 to 106 s each on 8 vCPUs (AMD EPYC).", "a search for single sites' forms with the learned potential PET-OMat-S 1.0, which only proposes structures (112 atoms): 92 s on 4 vCPUs (Intel Xeon).", "r²SCAN relaxations of one site, in our DFT code (112 atoms): 536 s on 8 vCPUs (AMD EPYC 9755).", "r²SCAN single points at the full cutoff, on the fine mesh with a search for lower electronic states, and on the coarse mesh, in our DFT code, 3 runs (112 to 113 atoms): 29 to 44 s each on one H100.", "single points in PBEsol, RPBE, optB86b-vdW, in our DFT code, 2 runs (112 to 113 atoms): 28 to 31 s each on one H100.", "a search for forms and paths with the learned potential PET-OMat-S 1.0, which only proposes structures, 2 runs (113 atoms): 1,262 to 1,673 s each on 8 vCPUs (Intel Xeon).", "a stretch of the search for the lowest path, which is many r²SCAN relaxations and elastic bands, in our DFT code (113 atoms): 825 s on one H100."]}